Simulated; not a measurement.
{"formula": "La2RhIrGa", "space_group": "P4/nmm", "property": "electric field gradients and quadrupole couplings", "method": {"name": "r²SCAN", "program": "dft", "known_error": "These runs use's own PAW data, which differ from the ground state's."}, "notes": ["The gradients are for atoms at rest. Vzz is the tensor's principal value of largest size. A coupling is the size of eQVzz/h, for the isotope's tabulated quadrupole moment Q (Stone, IAEA, INDC(NDS)-0833, 2021). A site's number counts its element's sites in the structure's order.", "Spin–orbit coupling is left out, which can move the gradients at and beside Ir. In our tests it moved some heavy elements' by next to nothing, and Bi's in Bi₂Se₃ by over half."], "caution": "Some of these results are doubtful; see the notes after them.", "structure": {"origin_choice": 2, "cell": {"a": 4.278, "c": 13.254}, "sites": [["La", "2c", 0.25, 0.25, 0.179], ["La", "2c", 0.25, 0.25, 0.6035], ["Rh", "2a", 0.75, 0.25, 0], ["Ir", "2c", 0.25, 0.25, 0.3817], ["Ga", "2c", 0.25, 0.25, 0.9029]], "relaxed_in": "r²SCAN", "starting_structure": "a calculated one from the Alexandria database"}, "values": {"sites": {"La1": {"Vzz_1e21_V_per_m2": -3.96, "asymmetry": 0.0, "isotope": "139La", "quadrupole_coupling_size_MHz": 19.7, "highest_NQR_line_MHz": 4.23}, "La2": {"Vzz_1e21_V_per_m2": 5.0, "asymmetry": 0.0, "isotope": "139La", "quadrupole_coupling_size_MHz": 24.9, "highest_NQR_line_MHz": 5.33}, "Rh": {"Vzz_1e21_V_per_m2": 5.56, "asymmetry": 0.0}, "Ir": {"Vzz_1e21_V_per_m2": 17.2, "asymmetry": 0.0, "Vzz_axis": "along c (towards a neighbouring La)", "isotope": "191Ir", "quadrupole_coupling_size_MHz": 340, "highest_NQR_line_MHz": 170}, "Ga": {"Vzz_1e21_V_per_m2": -0.02}}}, "ground_state": {"method": "r²SCAN", "program": "dft", "energy_above_hull_meV_per_atom": 42, "magnetic_order": "none"}, "notes_on_the_results": {"notes": ["By Löwdin's projections in the DFT code, Ir's d orbitals hold 8.21 electrons, and dxy + dx²−y² − (dxz + dyz)/2 − dz² is +0.10, with z along the axis of Vzz. These counts move charge from anions to cations, so they compare only between sites with like neighbours, and to about 0.03 electron. A positive imbalance makes Vzz more positive, but uneven p orbitals, which aren't counted, often outweigh it.", "The gradient at Ir is less sure than the known error says.", "At La1, La2, Rh and Ga, a coarser mesh of k-points may change the gradient by up to a quarter, or by 0.04 × 10²¹ V/m² where it is small.", "At Ga the asymmetry comes out as 0.00, and 69Ga's coupling and highest NQR line as 0.083 and 0.041 MHz. Only Vzz is given as a value, and it shows only that the gradient is near zero, since in a metal so small a one may be mostly the k-mesh's noise."]}, "run_times": {"this_property": ["r²SCAN single point with electric field gradients (10 atoms, 1,600 k-points): 3.1 min on 4 vCPUs (Intel Xeon).", "r²SCAN single point with electric field gradients on a coarser k-mesh as a check (10 atoms, 768 k-points): 66 s on 4 vCPUs (Intel Xeon).", "r²SCAN single point (10 atoms, 384 k-points): 28 s on 4 vCPUs (AMD EPYC).", "Together these used 19 vCPU-minutes."]}}